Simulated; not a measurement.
{"formula": "Ta4Rh5Sb5", "space_group": "I-4", "property": "spin–orbit splittings at the band edges", "method": {"name": "r²SCAN with spin–orbit coupling", "program": "dft", "known_error": "In our tests on 11 semiconductors with no atom heavier than tellurium, r²SCAN's split-off energies were typically 5% under the measured ones (in Carrier and Wei, arXiv:cond-mat/0403409), while its gaps are usually too narrow, and its spin splittings have had only one test against measurement (Sakano et al., arXiv:1205.3005)."}, "notes": ["The bands, and so the gap, were made self-consistent with spin–orbit coupling, with no atom moved.", "Coordinates of k are in the reciprocal axes of the conventional cell."], "caution": "The crystal's structure or ground state is in some doubt; see the notes after the results.", "structure": {"cell": {"a": 9.673, "c": 6.176}, "sites": [["Ta", "8g", 0.0981, 0.1995, 0.2538], ["Rh", "2a", 0, 0, 0], ["Rh", "8g", 0.1082, 0.7142, 0.4778], ["Sb", "2c", 0, 0.5, 0.25], ["Sb", "8g", 0.0898, 0.2154, 0.7573]], "relaxed_in": "r²SCAN", "starting_structure": "a calculated one from the Open Quantum Materials Database"}, "values": {"r²SCAN_gap_without_the_coupling_eV": 1.17, "r²SCAN_gap_with_the_coupling_eV": 1.13, "valence_top_at": "near k = (0.47, 0, 0.51)", "conduction_bottom_at": "near k = (0.54, 0.46, 0)", "valence_spin_splitting_meV": 4, "valence_spin_splitting_coefficient_α_eV_Å": 0.12, "conduction_spin_splitting_meV": 18, "conduction_spin_splitting_coefficient_α_eV_Å": 0.25}, "ground_state": {"method": "r²SCAN", "program": "dft", "energy_above_hull_meV_per_atom": 0, "magnetic_order": "none"}, "notes_on_the_results": {"notes": ["Without the coupling, neither edge is a threefold level that lies clear of the other bands, so no split-off energy is given.", "Spins at the valence edge: the band's two branches lie 4.5 meV apart. The edge lies 0.023 Å⁻¹ from the zone-boundary point k = (0.5, 0, 0.5), where time reversal makes them meet, and under 1 meV higher than the band there. Near that point they part by 2αk, with a linear coefficient α of 0.12 eV Å roughly along [0 0 1], 0.09 roughly along [1 0 0], and next to nothing at right angles to both. The spins mix Rashba's pattern with a radial one. Their component along any one axis makes up at most 62% of their squared length, with each direction of k weighted by its splitting squared. The points that are equivalent to it, or nearly, have other axes, and over them all the share is 37%. Rashba's pattern makes up 36% of the spins' squared length, with the same weights.", "Spins at the conduction edge: the band's two branches lie 18 meV apart. The edge lies 0.038 Å⁻¹ from the zone-boundary point k = (0.5, 0.5, 0), where time reversal makes them meet, and 3.6 meV lower than the band there. Near that point they part by 2αk, with a linear coefficient α of 0.25 eV Å roughly along [2 −1 0] and next to nothing across it. The spins keep mostly to one axis, roughly along [0 1 0]. Their component along it makes up 99% of their squared length, with each direction of k weighted by its splitting squared. The points that are equivalent to it, or nearly, have other axes, and over them all the share is 50%. Rashba's pattern makes up 41% of the spins' squared length, with the same weights.", "The remaining notes are on the crystal's structure and ground state.", "Without spin–orbit coupling, a narrow gap in r²SCAN of a compound of Sb, Te, Hg or Tl can be too wide as well as too narrow."]}, "run_times": {"this_property": ["r²SCAN+SOC single point with band energies (14 atoms, 32 k-points, with a search for the band edges over many further k-points): 63 s on 16 vCPUs (AMD EPYC)."]}}